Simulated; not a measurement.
{"formula": "Ba2Eu3Si7", "space_group": "P-62m", "property": "Mössbauer parameters", "of": {"nucleus": "151Eu"}, "method": {"name": "r²SCAN", "program": "dft", "known_error": "In our tests its isomer shifts missed 26 measured ones by 1.3 mm/s on average, of a range of 14."}, "notes": ["The parameters are for atoms at rest. Velocities are for the γ ray of 21.54 keV. The coupling is eQVzz, for the ground level's tabulated quadrupole moment Q of +903 mb (Stone, IAEA, INDC(NDS)-0833, 2021).", "The isomer shift is against EuF₃, from the density at the nucleus by a straight line that is fitted to the measured shifts of 26 sites. It spreads the shifts of Eu(II) about half as widely again as they are measured. For Eu(III) it has held only in oxides and a fluoride. Beside Cl and Br, r²SCAN left that ion partly divalent, and its shift 4 mm/s too low. We haven't compared this nucleus's calculated couplings with measured ones.", "Spin–orbit coupling is left out, which can move the gradients at and beside Eu. In our tests it moved some heavy elements' by next to nothing, and Bi's in Bi₂Se₃ by over half.", "The gradients are those of the magnetic state, whose order, uneven filling of the orbitals or slight distortion can give a site a gradient or an asymmetry that the structure's symmetry forbids.", "In a metal, Eu that is really trivalent or of intermediate valence can come out too nearly divalent, with a shift that is several mm/s too low.", "The remaining notes are on the crystal's structure and ground state.", "r²SCAN puts Eu's filled 4f levels too high, which narrows the gap of a compound of divalent Eu or closes it, and its volume can be 5% too small.", "r²SCAN can choose the wrong magnetic order in a metal."], "structure": {"cell": {"a": 9.246, "c": 4.113}, "sites": [["Ba", "2c", "1/3", "2/3", 0], ["Eu", "3g", 0.2529, 0, 0.5], ["Si", "1a", 0, 0, 0], ["Si", "3f", 0.7426, 0, 0], ["Si", "3g", 0.6015, 0, 0.5]], "relaxed_in": "r²SCAN", "starting_structure": "a calculated one from the Materials Project"}, "values": {"sites": {"Eu": {"isomer_shift_mm_per_s": -8.3, "quadrupole_coupling_mm_per_s": 4.02, "Vzz_1e21_V_per_m2": 3.2, "asymmetry": 0.2, "Vzz_axis": "along c"}}}, "ground_state": {"method": "r²SCAN", "program": "dft", "energy_above_hull_meV_per_atom": 0, "magnetic_order": "antiferromagnetic"}, "notes_on_the_results": {"notes": ["No hyperfine field is given, since in our tests at Eu and Gd its contact part was 3 to 8 times the whole measured field."]}, "run_times": {"this_property": ["r²SCAN single point with electric field gradients, 2 runs (24 atoms, spin-polarised): 61 s (162 k-points) and 87 s (392 k-points) on 16 vCPUs (AMD EPYC)."]}}